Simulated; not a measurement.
{"formula": "Ba2CoNi4Ge4", "space_group": "C2/m", "property": "orbital make-up of the electronic states", "method": {"name": "r²SCAN, with Löwdin's projections of the states", "program": "our DFT code", "known_error": "In our tests on 61 crystals, our DFT code and VASP agreed within 0.05 eV on a centre and 1 point on a share nine times in ten, but another choice of orbitals often changes a share by 10 to 60% of itself, and typically moves a centre by 0.1 eV, or by 0.3 for an early metal's d and 0.7 for a metal's p."}, "notes": ["Our DFT code projects the states on free atoms' orbitals, made orthogonal by Löwdin's method, and our own script averages over energy, so counts and shares are approximate.", "A shell's centre is the mean energy of the middle 80% of its filled states, over all its element's atoms, and its marks are the means around their 10% and 90% points. Its count includes its share of the bonds, so a formally empty shell has one too.", "Energies are from the Fermi level, and states are counted down to −12 eV, or −17 for Ba 5p, Ge 4s and Ge 4p. A shell may have gaps between its marks, so its centre is a mean and needn't be a level. Weight in a distant band can pull a mark far out, and the centre too.", "Densities of states are of both spins, and are converged to about 5%, except beside narrow peaks and in dips. Those at the Fermi level are averaged over about 0.1 eV, so beside a steep edge they take in its tail.", "The rest of the states lies in shells that aren't named, such as most elements' outer s, or in no orbital, as between the atoms. Most metals' empty p shells aren't projected on, so their neighbours' counts and shares take in part of that weight.", "The empty d shell of Ba is projected on for the shares, and not for the counts.", "The d shell of Ba is wide enough to take in part of the neighbours' states, so its weight at the Fermi level can be too high.", "These states are calculated without spin–orbit coupling, which would split Ba 5p.", "The remaining notes are on the crystal's structure and ground state.", "r²SCAN puts the magnetic metals Cr, Fe and Co too low in energy beside many of their compounds, so one that has been made can seem unstable, most of all where that element is among its competing phases.", "A non-collinear magnetic order, of which none was calculated, may be lower.", "r²SCAN can give a metal moments that are too large, or that the real one lacks, and can choose the wrong order."], "caution": "The crystal's structure or ground state is in some doubt; see the notes after the results.", "values": {"filled_shells": {"Ba 5p": {"electrons_per_atom": 6.0, "centre_eV": -13.78, "lower_mark_eV": -14.1, "upper_mark_eV": -13.2}, "Co 3d": {"electrons_per_atom": 7.7, "centre_eV": -2.46, "lower_mark_eV": -4.4, "upper_mark_eV": -0.6}, "Ni 3d": {"electrons_per_atom": 8.9, "centre_eV": -2.08, "lower_mark_eV": -3.6, "upper_mark_eV": -0.9}, "Ge 4s": {"electrons_per_atom": 1.6, "centre_eV": -8.91, "lower_mark_eV": -10.6, "upper_mark_eV": -4.8}, "Ge 4p": {"electrons_per_atom": 3.4, "centre_eV": -3.07, "lower_mark_eV": -5.9, "upper_mark_eV": -0.7}}, "states_at_the_fermi_level_per_eV_per_atom": 0.58, "mean_states_per_eV_per_atom_in_ranges_from_the_fermi_level": {"−1.5 to 0 eV": 0.92, "−0.3 to 0 eV": 0.69, "0 to 0.3 eV": 0.49, "0 to 1.5 eV": 0.5}, "shares_at_the_fermi_level_percent": {"Ni 3d": 40, "Ge 4p": 27, "Ba 5d": 14, "Co 3d": 11, "Ge 4s": 2, "the rest": 6}, "states_at_the_fermi_level_per_eV_per_atom_of_its_element": {"Ba 5d": 0.45, "Co 3d": 0.73, "Ni 3d": 0.64, "Ge 4s": 0.037, "Ge 4p": 0.43}}, "structure": {"cell": {"a": 12.538, "b": 4.071, "c": 9.457, "beta": 118.28}, "sites": [["Ba", "4i", 0.3262, 0, 0.3572], ["Co", "2a", 0, 0, 0], ["Ni", "4i", 0.163, 0, 0.9255], ["Ni", "4i", 0.4644, 0, 0.8084], ["Ge", "4i", 0.033, 0, 0.3001], ["Ge", "4i", 0.3546, 0, 0.9499]], "relaxed_in": "r²SCAN", "starting_structure": "a calculated one, made by putting other elements into a structure from the Materials Project or the Crystallography Open Database and relaxing it with the learned potential PET-OMat"}, "ground_state": {"method": "r²SCAN", "program": "our DFT code", "energy_above_hull_meV_per_atom": 43, "magnetic_order": "antiferromagnetic", "kind_of_order_is_decided_in_this_method": false}, "notes_on_the_results": {"notes": ["Within 1.5 eV of the Fermi level the density of states, per eV and atom and averaged over about 0.1 eV, is highest (1.73) at the lower end of that range. Within 1.5 eV of the Fermi level it is lowest (0.38) at +1.25 eV.", "The remaining notes are on the crystal's structure and ground state.", "The magnetic order is undecided, since the lowest states are too close to rank with confidence.", "In its magnetic order, a distortion shifts atoms by up to 0.01 Å, which is averaged out in the structure that is given."]}, "run_times": {"this_property": ["Our DFT code, r²SCAN single point with density of states, 2 runs (22 atoms, 150 k-points, 792-point k-mesh for the density of states, spin-polarised): 9.7 to 9.9 min each on 16 vCPUs (AMD EPYC).", "Of these, the runs added for the analysis of the shells (methods run: r²SCAN) used 2.6 vCPU-hours.", "Of these, the runs added for the analysis of the Fermi level (methods run: r²SCAN) used 2.6 vCPU-hours.", "A calculation may also rest on runs that weren't added for it."]}}